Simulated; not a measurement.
{"material": "WIr on diamond(111)", "family": "contacts to diamond", "design": {"semiconductor": "diamond", "face": "(111)", "contact": "WIr", "termination": null}, "name": "WIr on diamond(111)", "semiconductor": "diamond", "semiconductor_face": "(111)", "contact": "WIr", "contact_structure": "relaxed from COD 1523681", "contact_space_group": "Pmma", "spin": "none, so any magnetic order is left out", "terminating_element": null, "segregated_element": null, "method": "Periodic cells of alternating semiconductor and contact, each with two interfaces and its own orientation of the contact, which takes the strain. The learned potential PET-MAD chose each cell's endings and arrangement. Our DFT code then relaxed all but the semiconductor's middle in r²SCAN (PAW, 480 eV). A barrier joins r²SCAN's Fermi level to the bulk's HSE06 band edges through the electrostatic potential in that middle, with spin–orbit coupling in the valence edge. It and the interface energy are means of the cell's two interfaces. The interface energy is against the bulk semiconductor and the strained contact, whose strain energy is the learned potential's, at the chemical potentials given, which are in the middle of any range that is left free, and against the pure element for any added atoms. That with no reservoir has each cell at the potentials that favour it least, of those that the two crystals allow. A relaxation has settled once its forces are under 0.12 eV/Å and the next step promises under 0.03 eV, or once they are under 0.35 eV/Å and two steps have gained under 0.03 eV.", "check_against_measurements": {"summary": "This method failed its comparison with measurements on such contacts. Against published hole barriers of 38 contacts on bare or terminated diamond, it was 0.62 eV off (root mean square), and 0.31 eV too high on average. The difference between two contacts or terminations was 0.66 eV off, which ties with the 0.67 eV of predicting none. Compounds and interface energies are unchecked. That comparison came before terminated faces were made to keep their order, and a rerun of most of those cases was no better. The calculated gap is 5.30 eV, against a measured 5.47 (as quoted by Baumann and Nemanich, Journal of Applied Physics 83, 2072, 1998). So these values are this method's, and aren't known to be a real contact's.", "properties": {}}, "notes": ["with one cell, the barrier is that of the arrangement found, and another search could give a different one", "every interface is clean and at 0 K; the search lets the outer 3 to 4 Å of each crystal mix, which for a reactive metal can take up most or all of the contact, as that may be only 11 Å thick", "the search is short and can miss the lowest arrangement, and the barriers have no image lowering or band bending", "the k-mesh is shifted to leave out the zone's centre, so states at a band's very edge aren't sampled; a negative barrier means that the Fermi level lies in the band, and its size is rough", "VASP supplied the band edges' small steps from the k-mesh to the true extrema, and the spin–orbit shift"], "caution": "Some of these results are doubtful; see the notes after them.", "electron_barrier_eV": 4.69, "hole_barrier_eV": 0.61, "hse06_band_gap_eV": 5.3, "interface_energy_J_per_m2": 3.49, "interface_energy_with_no_reservoir_J_per_m2": 3.71, "values_are": "means over the cells", "cells_without_a_result": 0, "barrier_standard_error_eV": 0.14, "barrier_standard_error_is": "from the 0.14 eV by which such a contact's cells usually scatter", "chemical_potentials_against_the_elements_eV": {"C": 0.0, "W": -0.3, "Ir": -0.3}, "cells": [{"contact_face": "(010)", "contact_strains_percent": [4.3, -2.1], "area_angstrom2": 22.0, "formula": "C68Ir10W8", "electron_barrier_eV": 4.69, "hole_barrier_eV": 0.61, "interface_energy_J_per_m2": 3.49, "rough_electron_barriers_at_the_semiconductors_upper_and_lower_faces_from_the_field_in_its_middle_eV": [4.58, 4.8], "k_mesh": [6, 6, 1], "largest_force_eV_per_angstrom": 0.338, "relaxation_settled": true, "thickest_mixed_layer_angstrom": 0.0, "contact_atoms": 18, "contact_atoms_over_3.6_angstrom_from_the_semiconductors": 10, "structure_from_the_learned_potential": {"lattice_angstrom": [[0.0, 4.361, 0.0], [-5.035, 0.0, 0.0], [-0.296, 1.693, 30.271]], "species": ["Ir", "Ir", "W", "W", "Ir", "Ir", "C", "C", "C", "C", "C", "C", "C", "C", "C", "C", "C", "C", "C", "C", "C", "C", "C", "C", "C", "C", "C", "C", "C", "C", "C", "C", "C", "C", "C", "C", "C", "C", "C", "C", "C", "C", "C", "C", "C", "C", "C", "C", "C", "C", "C", "C", "C", "C", "C", "C", "C", "C", "C", "C", "C", "C", "C", "C", "C", "C", "C", "C", "C", "C", "C", "C", "C", "C", "Ir", "Ir", "W", "W", "Ir", "Ir", "W", "W", "Ir", "Ir", "W", "W"], "cartesian_positions_angstrom": [[-2.805, 1.454, -11.336], [-0.976, 3.658, -11.328], [-0.251, 1.505, -9.889], [-3.516, 3.61, -9.888], [-2.779, 1.439, -8.592], [-0.976, 3.687, -8.573], [-4.81, 1.019, -7.862], [-4.006, 4.095, -7.862], [-2.505, 1.473, -6.459], [-1.245, 3.641, -6.424], [-5.027, 1.42, -6.404], [-3.796, 3.681, -6.407], [-1.251, 2.183, -5.962], [-3.767, 2.192, -5.944], [-2.508, 0.019, -5.932], [-0.012, 4.365, -5.827], [-3.774, 2.192, -4.371], [-1.253, 2.185, -4.372], [-2.517, 0.009, -4.368], [-0.004, 4.361, -4.329], [-3.776, 0.736, -3.85], [0.002, 2.907, -3.846], [-1.263, 0.734, -3.845], [-2.515, 2.914, -3.864], [-3.777, 0.727, -2.313], [0.0, 2.907, -2.313], [-1.259, 0.727, -2.313], [-2.518, 2.907, -2.313], [-2.518, 1.454, -1.799], [-3.777, 3.634, -1.799], [0.0, 1.454, -1.799], [-1.259, 3.634, -1.799], [-2.518, 1.454, -0.257], [-3.777, 3.634, -0.257], [0.0, 1.454, -0.257], [-1.259, 3.634, -0.257], [-1.259, 2.18, 0.257], [-2.518, 4.361, 0.257], [-3.777, 2.18, 0.257], [0.0, 4.361, 0.257], [-1.259, 2.18, 1.799], [-2.518, 4.361, 1.799], [-3.777, 2.18, 1.799], [0.0, 4.361, 1.799], [0.0, 2.907, 2.313], [-1.259, 0.727, 2.313], [-2.518, 2.907, 2.313], [-3.777, 0.727, 2.313], [-0.004, 2.912, 3.851], [-1.265, 0.733, 3.848], [-2.527, 2.918, 3.848], [-3.786, 0.731, 3.852], [-1.262, 3.639, 4.362], [-2.525, 1.466, 4.366], [-0.009, 1.46, 4.372], [-3.784, 3.636, 4.363], [-2.532, 1.461, 5.904], [-1.267, 3.642, 5.906], [-3.791, 3.639, 5.906], [-0.015, 1.454, 5.918], [-2.527, 4.368, 6.398], [-1.276, 2.191, 6.414], [-3.795, 2.182, 6.421], [-5.04, 4.362, 6.445], [-2.518, 4.359, 7.926], [-1.288, 2.186, 7.964], [-3.786, 2.18, 7.965], [-0.001, 4.358, 8.025], [-1.271, 0.734, 8.456], [-2.557, 2.929, 8.452], [-3.743, 0.734, 8.487], [-0.028, 2.87, 8.505], [-3.4, 0.667, 9.963], [-0.072, 2.661, 10.004], [-1.381, 0.99, 10.569], [-3.033, 3.136, 10.625], [-0.511, 3.174, 11.903], [-3.853, 0.956, 11.938], [-1.271, 0.993, 13.35], [-3.09, 3.158, 13.363], [-3.854, 0.978, 14.802], [-0.526, 3.165, 14.789], [-1.289, 0.981, 16.15], [-3.084, 3.157, 16.153], [-3.846, 0.973, 17.523], [-0.527, 3.163, 17.516]]}, "structure_relaxed_in_r2scan": {"lattice_angstrom": [[0.0, 4.361, 0.0], [-5.035, 0.0, 0.0], [-0.242, 1.65, 30.226]], "species": ["Ir", "Ir", "W", "W", "Ir", "Ir", "C", "C", "C", "C", "C", "C", "C", "C", "C", "C", "C", "C", "C", "C", "C", "C", "C", "C", "C", "C", "C", "C", "C", "C", "C", "C", "C", "C", "C", "C", "C", "C", "C", "C", "C", "C", "C", "C", "C", "C", "C", "C", "C", "C", "C", "C", "C", "C", "C", "C", "C", "C", "C", "C", "C", "C", "C", "C", "C", "C", "C", "C", "C", "C", "C", "C", "C", "C", "Ir", "Ir", "W", "W", "Ir", "Ir", "W", "W", "Ir", "Ir", "W", "W"], "cartesian_positions_angstrom": [[-2.777, 1.442, -11.34], [-0.993, 3.646, -11.335], [-0.262, 1.523, -9.903], [-3.508, 3.566, -9.901], [-2.802, 1.409, -8.569], [-0.968, 3.686, -8.556], [-4.816, 1.016, -7.877], [-4.008, 4.066, -7.874], [-2.517, 1.46, -6.449], [-1.244, 3.63, -6.43], [-5.025, 1.415, -6.416], [-3.798, 3.67, -6.412], [-1.256, 2.173, -5.973], [-3.772, 2.187, -5.947], [-2.509, 0.003, -5.938], [-0.012, 4.355, -5.836], [-3.775, 2.183, -4.375], [-1.255, 2.179, -4.384], [-2.513, 0.001, -4.375], [-0.009, 4.36, -4.335], [-3.772, 0.727, -3.855], [-0.0, 2.904, -3.853], [-1.266, 0.734, -3.849], [-2.514, 2.905, -3.868], [-3.777, 0.727, -2.313], [0.0, 2.907, -2.313], [-1.259, 0.727, -2.313], [-2.518, 2.907, -2.313], [-2.518, 1.454, -1.799], [-3.777, 3.634, -1.799], [0.0, 1.454, -1.799], [-1.259, 3.634, -1.799], [-2.518, 1.454, -0.257], [-3.777, 3.634, -0.257], [0.0, 1.454, -0.257], [-1.259, 3.634, -0.257], [-1.259, 2.18, 0.257], [-2.518, 4.361, 0.257], [-3.777, 2.18, 0.257], [0.0, 4.361, 0.257], [-1.259, 2.18, 1.799], [-2.518, 4.361, 1.799], [-3.777, 2.18, 1.799], [0.0, 4.361, 1.799], [0.0, 2.907, 2.313], [-1.259, 0.727, 2.313], [-2.518, 2.907, 2.313], [-3.777, 0.727, 2.313], [0.001, 2.91, 3.854], [-1.263, 0.728, 3.854], [-2.517, 2.913, 3.856], [-3.78, 0.725, 3.854], [-1.252, 3.638, 4.371], [-2.524, 1.458, 4.362], [-0.003, 1.453, 4.365], [-3.778, 3.634, 4.37], [-2.526, 1.46, 5.899], [-1.264, 3.638, 5.914], [-3.777, 3.638, 5.915], [-0.017, 1.451, 5.914], [-2.515, 4.372, 6.408], [-1.276, 2.188, 6.416], [-3.794, 2.177, 6.418], [-5.035, 4.358, 6.443], [-2.501, 4.368, 7.936], [-1.296, 2.191, 7.96], [-3.784, 2.184, 7.969], [0.006, 4.369, 8.034], [-1.263, 0.751, 8.465], [-2.555, 2.939, 8.465], [-3.724, 0.734, 8.494], [-0.043, 2.88, 8.503], [-3.381, 0.675, 9.981], [-0.103, 2.67, 9.995], [-1.286, 0.926, 10.558], [-2.961, 3.089, 10.584], [-0.462, 3.131, 11.926], [-3.793, 0.883, 11.985], [-1.229, 0.937, 13.365], [-3.009, 3.1, 13.372], [-3.797, 0.919, 14.776], [-0.448, 3.115, 14.774], [-1.239, 0.932, 16.127], [-3.021, 3.1, 16.132], [-3.8, 0.917, 17.487], [-0.463, 3.113, 17.482]]}}], "notes_on_the_results": {"notes": ["at hole barriers under 0.59 eV the Fermi level is inside r²SCAN's own valence band, whose holes may hold the barrier up", "the search could add or remove atoms at the chemical potentials given, as if from a reservoir, and the interface energy includes what that gained; had the two crystals been their only source, with pure elements left over, the same cells would give 3.71 J/m², or less if those elements reacted in turn"]}, "run_times": ["structure search with the learned potential PET-MAD, 3 runs (86 to 230 atoms): 630 to 1,573 s each on 16 vCPUs (AMD EPYC).", "r²SCAN relaxation in our DFT code (86 atoms): 281 s on 16 vCPUs (AMD EPYC).", "r²SCAN single point in our DFT code (86 atoms): 95 s on 16 vCPUs (AMD EPYC)."]}